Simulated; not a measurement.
{"compound": "Mo(C12H18)(CO)3", "formula": "C15H18MoO3", "g_per_mol": 342.3, "ligands_with_charges_guessed_from_their_bond_lengths": {"C12H18": "Cc1c(C)c(C)c(C)c(C)c1C, bound by 6 C in the start", "CO": "[C-]#[O+], bound by 1 C in the start"}, "crystal": "This packing is hypothetical. The start is the measured structure of Cr(C12H18)(CO)3 (at 93 K, Le Maguères et al., 2001, doi:10.1021/om000658l; COD 4077189), with its Cr replaced by Mo. A real crystal of the compound, if there is one, may pack or join in another way, which would probably make it less volatile. As it's used here, it's in Pbca and is made of molecules, with 8 C15H18MoO3 in a primitive cell.", "method": "Plane-wave PAW DFT in VASP 6.6.1, at 520 eV, without spin–orbit coupling. rev-vdW-DF2 relaxed the crystal, with its cell and in its starting symmetry unless a mode at Γ proved clearly unstable, and the free molecule. r²SCAN-D4, r²SCAN+rVV10 and, in all but the dearest crystals, PBE0-D4 are single points on those structures. The compound is taken to stay this crystal and to evaporate whole: melting, other crystal forms, the loss of a ligand and decomposition weren't calculated, so a value doesn't show that it can be sublimed. Each molecule is in a cube that keeps it over 9 Å from its images, with a dipole correction. The crystal's k-mesh is 2×2×1 for its energies, in a primitive cell of 13.6×13.6×15.2 Å, and repeats over at least 10.5 Å for its relaxation. PBE0's exact exchange is cut off at 7 Å in both phases. No larger or smaller molecule was tried in the vapour. Its vibrations weren't calculated, so it has no vapour pressure, and the crystal's stability is untested.", "known_errors": ["In a check against measurements, rev-vdW-DF2 met our marks for enthalpies and temperatures, but missed our mark for changes between like compounds. They're mostly halides, carbonyls, cyclopentadienyls and β-diketonates, with no amide or alkoxide. Some vibrations, single points and gases' shapes were redone after its first scores.", "On 69 measured crystals the enthalpy's mean error was 13% in rev-vdW-DF2, 13% in r²SCAN-D4, 19% in r²SCAN+rVV10 and 11% in PBE0-D4, with biases of +8%, +3%, +17% and +3%. Part of that is the measurements', as two of one compound differ by 13% on average, in the 39 that have several. In rev-vdW-DF2 the change between 92 like pairs was off by 14 kJ/mol (81% of its mean size), with the right sign in 40 of the 53 changes of 10 kJ/mol or more.", "On 29, the kelvins at which a measured pressure is reached were off by 8%, 12%, 8% and 12%, in that order of methods, and the pressures by a mean 1.0, 1.6, 1.0 and 1.7 powers of ten. For the 16 metal-organics, hypothetical packings included, log10 of the calculated pressure over the measured one averaged +1.2, +1.9, +0.1 and +2.4, and 9 M(acac)3's entropies of sublimation were 12 to 20% too high, which r²SCAN+rVV10's high enthalpies offset.", "Hypothetical packings were off by 24% in 25 enthalpies and 15% in 6 temperatures, in rev-vdW-DF2. The worst temperature, ZrBr4's, was off by -44%.", "A second DFT program, our DFT code, repeated 44 early crystals' static energies on the same structures. It differed by a mean 1.5% in r²SCAN+rVV10, but was always lower in rev-vdW-DF2: by 4 to 7% for compounds with carbon, and by up to 18% for halides.", "In small crystals, 680 eV (six tested) or finer grids (five) moved the static energies by 0.6% at most. Another 3 Å on the least vacuum and the mesh's least repeat (eleven) moved them by up to 0.3%, or 2% in SbI3. A larger cell for the vibrations moved six crystals' entropies by up to 1.6%, and their lowest optical modes by up to 7%, but in 39 whose first cell had forces of over 0.04 eV/Å it moved the entropy by up to 6%, and in 17 of those a low mode by 10 to 58%. ", "For a random 30 early molecules of over 35 atoms, a longer search of the gas's shapes, from another seed, gained at most 0.6 kJ/mol (0.3% of the static energy). "], "spin": {"net_unpaired_electrons": "0", "about": "No other spin of the crystal's own molecule was calculated."}, "sublimation": [{"change": "Mo(C12H18)(CO)3, crystal → Mo(C12H18)(CO)3, gas", "static_energy_kJ_per_mol": {"rev-vdW-DF2": 129.3, "r²SCAN-D4": 121.3, "r²SCAN+rVV10": 138.5, "PBE0-D4": 113.8, "range": "24.7 kJ/mol, 20% of their mean size"}, "enthalpy_at_298_K_kJ_per_mol_guessed_as_2RT_less": {"rev-vdW-DF2": 124.4, "r²SCAN-D4": 116.3, "r²SCAN+rVV10": 133.5, "PBE0-D4": 108.9, "range": "24.6 kJ/mol, 20% of their mean size"}}], "parts_of_the_first_static_energy_kJ_per_mol": {"parting_the_rigid_molecules_in_rev-vdW-DF2": 132.7, "their_relaxing_in_the_gas_in_rev-vdW-DF2": -3.4, "the_D4_term_of_r²SCAN-D4": 65.4, "the_D4_term_of_PBE0-D4": 106.9}, "in_rev-vdW-DF2": {"mean_bonds_Å": {"relaxed_crystal": {"Mo–C": 2.252}, "gas": {"Mo–C": 2.239}}, "crystal": {"density_g_per_cm3": 1.618, "short_contacts_between_molecules_Å": {"O···H": 2.37, "C···H": 2.77, "O···C": 3.15}, "space_group": "Pbca", "hall_symbol": "-P 2ac 2ab", "cell_Å_and_degrees": [13.563, 13.643, 15.187, 90.0, 90.0, 90.0], "fractional_sites": "Mo 0.3154 0.7646 0.0761; O 0.1555 0.8805 0.1815; O 0.4762 0.8873 0.1745; O 0.3056 0.9226 0.9274; C 0.2168 0.8383 0.1416; C 0.4148 0.8424 0.1370; C 0.3097 0.8655 0.9857; C 0.4277 0.5922 0.2193; C 0.2052 0.5930 0.2177; C 0.5342 0.6256 0.0559; C 0.1008 0.6101 0.0533; C 0.4234 0.6468 0.8876; C 0.2118 0.6570 0.8881; C 0.3695 0.6110 0.1362; C 0.2645 0.6100 0.1352; C 0.4229 0.6267 0.0550; C 0.2116 0.6223 0.0534; C 0.3706 0.6398 0.9747; C 0.2642 0.6406 0.9743; H 0.4772 0.5291 0.2099; H 0.4735 0.6560 0.2369; H 0.3807 0.5748 0.2757; H 0.1854 0.5147 0.2237; H 0.1361 0.6350 0.2160; H 0.2452 0.6139 0.2775; H 0.5656 0.6757 0.0068; H 0.5637 0.6468 0.1204; H 0.5630 0.5516 0.0411; H 0.0804 0.5432 0.0895; H 0.0627 0.6717 0.0858; H 0.0714 0.6031 0.9864; H 0.3911 0.5940 0.8407; H 0.4158 0.7197 0.8571; H 0.5021 0.6302 0.8926; H 0.1383 0.6886 0.8974; H 0.2022 0.5873 0.8524; H 0.2536 0.7067 0.8451"}, "gas": {"Mo(C12H18)(CO)3": {"search": "The learned potential OrbMol-v2 relaxed 32 shaken starts, with any groups turned, and no other isomer tried. DFT relaxed the shape that it has in the crystal's start, and the potential's lowest. They ended within 0.3 kJ/mol. One ring was then turned halfway to its next atom and it was relaxed again, which gained under 0.3 kJ/mol, if anything.", "ligand_atoms_at_bonding_distance": "Mo has 9 C", "dipole_D": 7.92, "structure_Å": "Mo -0.343 -0.313 0.289; O -1.473 -3.069 -0.686; O 0.305 -1.500 3.117; O -3.187 0.594 1.245; C -1.081 -2.042 -0.275; C 0.014 -1.083 2.059; C -2.129 0.207 0.914; C -0.187 -0.411 -3.202; C -1.363 2.117 -2.120; C 2.152 -1.564 -1.938; C -0.419 3.180 0.406; C 3.129 -0.466 0.666; C 1.991 1.986 1.711; C 0.326 0.204 -1.923; C -0.263 1.383 -1.389; C 1.466 -0.398 -1.267; C 0.236 1.940 -0.152; C 1.954 0.153 -0.050; C 1.357 1.351 0.496; H 0.005 -1.489 -3.231; H -1.269 -0.275 -3.312; H 0.305 0.040 -4.082; H -1.076 3.171 -2.269; H -2.310 2.112 -1.561; H -1.556 1.690 -3.109; H 1.512 -2.459 -1.976; H 2.409 -1.302 -2.977; H 3.082 -1.841 -1.432; H -1.477 3.235 0.122; H -0.380 3.202 1.501; H 0.075 4.093 0.028; H 4.083 -0.059 0.287; H 3.090 -0.268 1.743; H 3.153 -1.555 0.542; H 1.550 2.960 1.944; H 3.066 2.147 1.531; H 1.901 1.353 2.606"}}}, "run_times": ["r²SCAN single point on a molecule, to choose its spin, in VASP (37 atoms): 83 s on 16 vCPUs (AMD EPYC).", "rev-vdW-DF2 relaxation of a crystal and its cell in VASP (296 atoms): 4,998 s on 32 vCPUs (Intel Xeon).", "single points on a crystal, up to r²SCAN+rVV10, in VASP (296 atoms): 1,420 s on 32 vCPUs (AMD EPYC).", "single points on a crystal, up to PBE0, in VASP (296 atoms): 11,982 s on 32 vCPUs (AMD EPYC).", "rev-vdW-DF2 single point on a molecule in its crystal's shape, in VASP (37 atoms): 139 s on 16 vCPUs (Intel Xeon).", "a search of a molecule's shapes, with the learned potential OrbMol-v2 (37 atoms): 126 s on 8 vCPUs (Intel Xeon).", "rev-vdW-DF2 relaxation of a molecule in VASP, 3 runs (37 atoms): 1,287 to 1,736 s each on 16 vCPUs (AMD EPYC).", "single points on a molecule, up to r²SCAN+rVV10, in VASP (37 atoms): 348 s on 16 vCPUs (AMD EPYC).", "single points on a molecule, up to PBE0, in VASP (37 atoms): 324 s on 16 vCPUs (AMD EPYC)."]}